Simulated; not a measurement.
{"formula": "CsSrIrH6", "space_group": "P312", "property": "refractive index and optical absorption", "method": {"name": "r²SCAN with spin–orbit coupling, by independent particles, with the shift that would give HSE06's gap without the coupling, and without excitons, local fields or phonons", "program": "dft", "known_error": "In our tests it missed 15 measured gaps of compounds of Tl, Pb or Bi by 0.4 eV on average, mostly too low, and eight refractive indices were 4% too high."}, "notes": ["Each transition is smeared by 0.1 eV, which limits how well an onset is placed.", "If this gap lies between the filled and the empty d levels of Ir, excitations within that shell can absorb light far below it.", "The onsets share the error of HSE06's gap. In our tests on nine compounds of Pd, Pt or Ir without moments, none an oxide, fluoride or chloride, HSE06 missed the measured gap by 0.3 eV on average, either way.", "The remaining notes are on the crystal's structure and ground state.", "The gap in r²SCAN is typically 20 to 30% too narrow, by our tests.", "With spin–orbit coupling a gap in r²SCAN is usually too narrow, so it needn't be nearer the real one than the gap without."], "values": {"refractive_index_at_long_wavelengths": 1.78, "electronic_permittivity": 3.16, "refractive_index_at_589_nm": 1.82, "refractive_index_at_589_nm_by_polarisation": {"across c": 1.83, "along c": 1.81}, "birefringence_at_long_wavelengths": 0.021, "birefringence_at_589_nm": 0.019, "abbe_number": 24, "onset_of_direct_absorption_at_1_per_μm_eV": 3.88, "onset_above_band_gap_eV": 0.49, "onset_of_direct_absorption_at_10_per_μm_eV": 4.89, "direct_absorption_at_589_nm_per_μm": 0, "efficiency_of_an_ideal_solar_cell_0.5_μm_thick_by_direct_absorption_percent": 0.4}, "structure": {"cell": {"a": 5.533, "c": 6.239}, "sites": [["Cs", "1a", 0, 0, 0], ["Sr", "1d", "1/3", "2/3", 0.5], ["Ir", "1f", "2/3", "1/3", 0.5], ["H", "6l", 0.4252, 0.1033, 0.6671]], "relaxed_in": "r²SCAN", "starting_structure": "a calculated one from the Alexandria database"}, "ground_state": {"method": "r²SCAN", "program": "dft", "energy_above_hull_meV_per_atom": 94, "magnetic_order": "none"}, "notes_on_the_results": {"notes": ["Every transition is moved up by 0.91 eV, which without the coupling would make the least direct gap 3.75 eV, as in HSE06. The coupling narrows r²SCAN's least direct gap by 0.34 eV, to 2.50 eV, which the shift makes 3.41 eV. It narrows r²SCAN's band gap by 0.35 eV, and the same change turns the 3.74 eV in HSE06 into 3.39 eV.", "Direct absorption that is under 1 per μm, but can still matter in a thick piece, begins at the least direct gap of 3.41 eV.", "The polarisations' onsets lie close together: their spread, from where one reaches 1 per μm to where all do, is 0.03 eV.", "Up to 10 eV, the mean ε₂, smoothed by 0.1 eV, has a peak of 5.2 at 7.3 eV.", "Without the coupling, by the same functional and shift, absorption would reach 1 per μm at 4.14 eV, which is 0.40 eV above its band gap of 3.74 eV; the index at 589 nm would be 1.82; the Abbe number would be 24.6; a film's efficiency would be 0.1%."]}, "run_times": {"this_property": ["HSE06 single point with band energies (9 atoms, 4×4×4 k-mesh, bands at 2 k-points): 6 s on 16 vCPUs (AMD EPYC).", "r²SCAN+SOC single point with band energies (9 atoms, 4×4×4 k-mesh, with a search for the band edges over many further k-points): 9 s on 16 vCPUs (Intel Xeon).", "r²SCAN+SOC single point with independent-particle optics (9 atoms, 5×5×5 k-mesh, 25×25×25 k-mesh for the optics, 130 bands): 7.6 min on 16 vCPUs (Intel Xeon).", "r²SCAN single point with independent-particle optics (9 atoms, 5×5×5 k-mesh, 25×25×25 k-mesh for the optics, 65 bands): 99 s on 16 vCPUs (Intel Xeon).", "r²SCAN single point with independent-particle optics (9 atoms, 5×5×5 k-mesh, 65 bands, k·p interpolation between the k-points): 64 s on 4 vCPUs (Intel Xeon).", "Together these used 2.6 vCPU-hours."]}}